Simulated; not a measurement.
{"formula": "TlTbP2Se6", "space_group": "P2_1", "property": "refractive index and optical absorption", "method": {"name": "r²SCAN+rVV10 by independent particles, moved to HSE06's gap, without excitons, local fields, phonons or spin–orbit coupling", "program": "our DFT code"}, "notes": ["If p, d or f levels of Tl form a band edge, spin–orbit coupling mixes them, which can brighten a weak or forbidden transition, though not one that parity forbids, and can shrink the spread between polarisations. The 4f electrons of Tb are held in the core, so every transition from or to them is missing, and the real crystal can absorb light below these onsets.", "The onsets share the error of HSE06's gap. In our tests on six semiconductors with 4f electrons in the core, HSE06's gap was narrower than the measured one, mostly an edge of absorption, by 0.35 eV on average and by up to 0.6.", "Coordinates of k are in the reciprocal axes of the conventional cell.", "The remaining notes are on the crystal's structure and ground state.", "Tb is calculated as trivalent, with its 4f electrons held in the core, so their moment and levels are left out. Its PAW file is pslibrary's, regenerated with an added f projector that was set by agreement with VASP.", "The gap in r²SCAN+rVV10 is typically 20 to 30% too narrow, by our tests.", "The ground state's values with spin–orbit coupling are our DFT code's without it, plus the changes that VASP finds in r²SCAN, since our DFT code can't add it with our PAW files that hold 4f electrons in the core."], "structure": {"cell": {"a": 6.761, "b": 7.54, "c": 10.163, "beta": 90.83}, "sites": [["Tl", "2a", 0.1824, 0, 0.4916], ["Tb", "2a", 0.2862, 0.7779, 0.9981], ["P", "2a", 0.1865, 0.2865, 0.8225], ["P", "2a", 0.3125, 0.5065, 0.7012], ["Se", "2a", 0.0917, 0.6915, 0.2601], ["Se", "2a", 0.0993, 0.7178, 0.7297], ["Se", "2a", 0.129, 0.4113, 0.0164], ["Se", "2a", 0.3517, 0.411, 0.5057], ["Se", "2a", 0.425, 0.0859, 0.8275], ["Se", "2a", 0.4267, 0.0875, 0.1752]], "relaxed_in": "r²SCAN+rVV10", "starting_structure": "a calculated one from the Materials Project"}, "values": {"refractive_index_at_long_wavelengths": 2.77, "electronic_permittivity": 7.69, "refractive_index_at_589_nm": 3.07, "refractive_index_at_589_nm_by_polarisation": {"along b": 3.04, "at 16° from a": 3.04, "at 17° from c": 3.13}, "birefringence_at_long_wavelengths": 0.095, "birefringence_at_589_nm": 0.097, "abbe_number": null, "onset_of_direct_absorption_at_1_per_μm_eV": 2.42, "onset_above_band_gap_eV": 0.35, "onset_of_direct_absorption_at_10_per_μm_eV": 2.88, "direct_absorption_at_589_nm_per_μm": 0, "efficiency_of_an_ideal_solar_cell_0.5_μm_thick_by_direct_absorption_percent": 11.8}, "ground_state": {"method": "r²SCAN+rVV10", "program": "our DFT code", "energy_above_hull_meV_per_atom": 0, "magnetic_order_without_4f_moments": "none"}, "notes_on_the_results": {"notes": ["Every transition is moved up by 0.48 eV, which makes the least direct gap 2.34 eV, as in HSE06. The band gap in HSE06 is 2.07 eV, and without phonons nothing is absorbed between the two.", "The transition across r²SCAN+rVV10's least direct gap, at the zone-boundary point k = (0, 0, 0.5), is weak: its Kane energy 2|p|²/m is 0.02 eV, as a mean over polarisations. The first transition at that point whose mean Kane energy is 1 eV or more lies 1.32 eV higher.", "Some polarisation reaches 1 per μm at 2.40 eV, and at 2.50 eV all of them do, a spread of 0.10 eV. The first polarisation lies along b and the last at 29° from a, 90° apart.", "Up to 9 eV, the mean ε₂, smoothed, has a peak of 11 at 4.5 eV.", "The mean index rises by 0.3827 from 656 to 486 nm, for an Abbe number of 5.4, which doesn't count, since the crystal absorbs at or near those wavelengths.", "Sunlight (AM1.5G) offers 13.1 mA/cm² above the band gap of 2.07 eV, of which a film 500 nm thick on a mirror, with no reflection at its front, absorbs 7.3 by direct transitions. With only the radiative loss of a perfect absorber with that gap, a film's efficiency would be 11.8%."], "on_the_method": {"known_error": "We have no test with 4f electrons held in the core, and in our tests on 54 other crystals with direct gaps over 1.2 eV, it missed the refractive index measured below the gap by 3% on average."}}, "run_times": {"this_property": ["Our DFT code, HSE06 single point with band energies (20 atoms, 24 k-points, bands at 5 k-points): 5.0 min on 32 vCPUs (AMD EPYC).", "Our DFT code, r²SCAN+rVV10 single point with independent-particle optics, 2 runs (20 atoms, 36 k-points): 34 s (1 k-point for the optics, 46 empty bands) and 5.4 min (104 empty bands) on 16 vCPUs (AMD EPYC).", "Together these used 4.3 vCPU-hours."]}}